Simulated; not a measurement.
{"formula": "Ag2CdGeS4", "space_group": "Pmn2_1", "property": "spontaneous polarisation and its reversal", "method": {"name": "r²SCAN, with a search for a non-polar structure from which the Berry phase could be followed, at 0 K", "program": "The DFT code, with our own scripts for that search"}, "notes": ["The reference was relaxed with its symmetry held, and is given with its own axes, origin and order of sites.", "The remaining notes are on the crystal's structure and ground state.", "r²SCAN puts Cu's and Ag's filled d levels too high, so such a compound's gap is typically 0.6 to 1.1 eV too narrow, and can close."], "caution": "Some of these results are doubtful; see the notes after them.", "structure": {"cell": {"a": 7.785, "b": 7.102, "c": 6.654}, "sites": [["Ag", "4b", 0.2411, 0.1729, 0], ["Cd", "2a", 0, 0.3583, 0.4805], ["Ge", "2a", 0, 0.6739, 0.9847], ["S", "2a", 0, 0.3818, 0.8652], ["S", "2a", 0, 0.6802, 0.3191], ["S", "4b", 0.2318, 0.8313, 0.8779]], "relaxed_in": "r²SCAN", "starting_structure": "a calculated one from the Materials Project"}, "values": {"spontaneous_polarisation_μC_per_cm2": null, "switching_barrier_upper_bound_meV_per_atom": null, "polar_well_depth_upper_bound_meV_per_atom": null, "ideal_switching_field_upper_bound_MV_per_cm": null, "reference_energy_above_the_crystal_meV_per_atom": 190, "reference_structure": {"space_group": "Pmmn", "origin_choice": 2, "cell": {"a": 5.601, "b": 7.896, "c": 7.934}, "sites": [["Ag", "4e", 0.25, 0.53, 0.1546], ["Cd", "2a", 0.25, 0.25, 0.6269], ["Ge", "2b", 0.25, 0.75, 0.6853], ["S", "2a", 0.25, 0.25, 0.3162], ["S", "2b", 0.25, 0.75, 0.4064], ["S", "4e", 0.25, 0.5094, 0.8333]]}}, "ground_state": {"method": "r²SCAN", "program": "dft", "energy_above_hull_meV_per_atom": 0, "magnetic_order": "none"}, "notes_on_the_results": {"notes": ["No polarisation or barrier is given. The reference is a non-polar structure halfway to the reversed crystal, but it has no gap, or one under 0.15 eV, in r²SCAN (whose gaps are usually too narrow). Routes that move the atoms far, as a large turn of a group does, or that shear the cell much, as sliding layers do, aren't tried.", "With no path to it, a reference this high says little of how firmly the crystal is polar, and no depth is given for the polar well."], "on_the_method": {"known_error": "In our tests on eight crystals a second program repeated the reference's energy within about 4 meV per atom, but those references all had sound paths to their crystals, and lay less than 200 meV per atom above them."}}, "run_times": {"this_property": ["r²SCAN relaxation, 2 runs (16 atoms): 52 s (120 k-points, 11 steps) and 76 s (36 k-points, 25 steps) on 16 vCPUs (AMD EPYC).", "r²SCAN single point (16 atoms, 250 k-points): 9 s on 16 vCPUs (AMD EPYC).", "Together these used 37 vCPU-minutes."]}}